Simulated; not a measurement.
{"formula": "MnNb2Te6", "space_group": "C2/m", "property": "band gap", "method": {"name": "HSE06, without phonons or spin–orbit coupling", "program": "dft", "known_error": "In our tests HSE06 left no gap in two magnets that are measured to have one of about 1 eV or more."}, "notes": ["The calculation keeps the crystal's symmetry, so it could miss a gap that needs orbitals or charges to order, or atoms to pair.", "Spin–orbit coupling, which is left out, can open a gap in a partly filled 4d or 5d shell.", "The remaining notes are on the crystal's structure and ground state.", "A non-collinear magnetic order, of which none was calculated, may be lower.", "r²SCAN+rVV10 can give a metal moments that are too large, or that the real one lacks, and can choose the wrong order."], "caution": "The crystal's structure or ground state is in some doubt; see the notes after the results.", "values": {"band_gap_eV": 0.0}, "structure": {"cell": {"a": 14.665, "b": 3.65, "c": 9.338, "beta": 106.23}, "sites": [["Mn", "2a", 0, 0, 0], ["Nb", "4i", 0.3109, 0, 0.6304], ["Te", "4i", 0.0351, 0, 0.3008], ["Te", "4i", 0.3257, 0, 0.3413], ["Te", "4i", 0.3601, 0, 0.9538]], "relaxed_in": "r²SCAN+rVV10", "starting_structure": "a calculated one from the Alexandria database"}, "ground_state": {"method": "r²SCAN+rVV10", "program": "dft", "energy_above_hull_meV_per_atom": 28, "band_gap_eV": 0.0, "band_gap_with_spin_orbit_eV": 0.0, "magnetic_order": "antiferromagnetic"}, "notes_on_the_results": {"notes": ["The remaining notes are on the crystal's structure and ground state.", "In its magnetic order, a distortion shifts atoms by up to 0.03 Å, which is averaged out in the structure that is given."]}, "run_times": {"this_property": ["HSE06 single point with band energies, 2 runs (36 atoms, 6 k-points, bands at 3 k-points, spin-polarised): 14 to 49 min each on 32 vCPUs.", "PBEsol+U single point, 5 runs (36 atoms, 4 k-points, spin-polarised): 14 to 70 s each on 4 vCPUs, summing to 3.1 min.", "PBEsol+U search for the lowest filling of the orbitals (36 atoms, 4 k-points, spin-polarised, light settings): 20 min on 16 vCPUs (AMD EPYC).", "Together these used 39 vCPU-hours."]}}